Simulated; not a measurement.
{"formula": "LaIrIn2", "space_group": "Cmcm", "property": "dilute substitutional solute", "of": {"solute": "Cu"}, "method": {"name": "r²SCAN supercell, relaxed in a fixed cell and corrected for its strain", "program": "dft", "known_error": "In pure non-magnetic metals, plain r²SCAN missed 22 measured heats of solution by 0.13 eV on average and up to 0.5, 32 changes of volume by 0.6 Å³ and up to 3.8, with transition metals' the worst, and 18 bindings with a vacancy by 0.07 eV and up to 0.2, and all three heats at saturation were 0.3 to 0.7 eV too high; no compound was checked."}, "notes": ["One atom of Cu took the place of one of Ir or In or La in a supercell of 48 atoms that repeats every 10.3 Å, and the atoms were relaxed in the fixed cell. Each of three unlike sites was calculated.", "The values leave out spin–orbit coupling."], "caution": "Some of these results are doubtful; see the notes after them.", "structure": {"cell": {"a": 4.465, "b": 10.285, "c": 8.14}, "sites": [["La", "4c", 0, 0.0648, 0.25], ["Ir", "4c", 0, 0.7865, 0.25], ["In", "8f", 0, 0.3504, 0.051]], "relaxed_in": "r²SCAN", "starting_structure": "a calculated one from the Materials Project"}, "values": {"replaces": "Ir", "heat_of_solution_from_its_element_eV": 0.29, "chemical_potential_of_the_replaced_atom_for_that_heat_from_its_element_eV": -0.8, "heat_of_solution_at_saturation_eV": 0.32, "change_of_volume_Å3_per_solute_atom": 0.1}, "ground_state": {"method": "r²SCAN", "program": "dft", "energy_above_hull_meV_per_atom": 0, "magnetic_order": "none"}, "notes_on_the_results": {"notes": ["Its heat of solution on Ir is 0.29 eV, counted from fcc Cu (space group Fm-3m). That is for the growth of the host that favours the solute most, with a chemical potential, counted from the element at 0 K, of −0.80 eV for Ir, in equilibrium with solid LaIn₂ from the Materials Project. The heat would be 0.44 eV on In and 1.48 eV on La, in the growth that favours each. So those differences needn't be site preferences. The Cu prefers the site of Ir to that of In by 0.28 eV where the host is grown poorest in Ir, the site of In to that of Ir by 0.21 eV where it is poorest in In, and the site of Ir to that of In by 0.12 eV where it is poorest in La. At saturation the heat on Ir is 0.32 eV, with chemical potentials, counted from the elements at 0 K, of 0.00 eV for Cu and −0.77 eV for Ir, in equilibrium with elemental Cu, solid La₃IrIn₅ (structure by analogy) and solid LaCuIn₃ (structure by analogy). That heat depends on how stable solid La₃IrIn₅ and solid LaCuIn₃ really are, for which only a predicted structure was used. The higher the heat at saturation, the less dissolves.", "With the Cu on Ir, relaxing moves the nearest atoms: 6 In by 0.03 Å inwards on average; 3 La by 0.10 Å outwards on average. The Cu ends 0.09 Å off the site, and as nearest neighbours has 6 In at 2.74 to 2.84 Å and 3 La at 3.08 to 3.22 Å. By the cell's stress and the host's bulk modulus, each atom of Cu would hardly change the crystal's volume, by 0.1 Å³. The Cu has next to no moment.", "On In the Cu would change the volume by −8.3 Å³, and has 3 Ir at 2.79 to 2.82 Å, 4 In at 2.97 to 3.32 Å and 1 La at 3.17 Å. On La it would change the volume by −10.1 Å³, ends 1.03 Å off the site, and has 2 Ir at 2.69 to 2.79 Å and 4 In at 2.78 to 2.97 Å.", "No site between the atoms was calculated. Each cell was relaxed again after the Cu had been pushed 0.3 Å off its place, so that no symmetry could hold it. That lowered the cell's energy by 0.19 eV for the lone Cu on La, and the results above are for that form. A lower form may still have been missed. Zero-point motion and the entropy of vibrations are left out."]}, "run_times": {"this_property": ["Choice of a supercell: 4 s on 16 vCPUs (AMD EPYC).", "r²SCAN single point, 11 runs: from 38 s (8 atoms, 864 k-points) to 4.9 min (48 atoms, 144 k-points) on 16 vCPUs (AMD EPYC), summing to 19 min.", "r²SCAN relaxation in a fixed cell, 10 runs (48 atoms, 16 k-points): from 32 s (4 steps) to 86 s (6 steps) on 16 vCPUs (AMD EPYC), summing to 8.8 min.", "Together these used 7.3 vCPU-hours.", "Its runs, timed or not, include those on the perfect crystal, but not any shared ones behind its elements' energies and its competing phases."]}}